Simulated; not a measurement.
{"film": "amorphous In–W oxide (In:W = 14:1)", "atoms_in_a_cell": {"In": 56, "W": 4, "O": 96}, "method": "Plane-wave PAW calculations in our DFT code, on periodic amorphous cells of 52 to 72 metal atoms, which a learned potential quenched and r²SCAN relaxed. The other methods are single points there, and the nuclei are at rest. DD-PBE0 has 1/ε∞ of exact exchange, and HISS is a double range-separated hybrid. DD-RSH-CAM has Thomas and Fermi's range here, counting any filled outer d shells, which isn't fitted to ε(q) as the published method's is. In the gaps that share is 0.24 and that range 1.27 Å⁻¹, while for ε∞ DD-PBE0's share is 1.11 over r²SCAN's ε∞ of the cell. The structures are from the one k-point (¼, ¼, ¼), and the levels and masses from a 2×2×2 mesh that includes Γ. Permittivities are by perturbation theory, with the field on a shifted 2×2×2 mesh in r²SCAN, and at that one k-point in DD-PBE0, which lowered a hybrid's ε∞ by 1% in a cell of InGaZnO₄. The middle of the smooth cutoff is at 540 eV, or 510 in the hybrids and 570 in TASK, and the ageing's trials were at 330.", "film's_making": "The film is modelled by 6 cubic and periodic cells of 156 atoms, with no surface and no hydrogen of their own. They're fully oxidised (In at +3, W at +6), so no cation dopes them, and they have no carriers. A learned potential cooled each from a melt, at 30 K/ps from 1,900 to 700 K, at no pressure. Its cations began mixed at random, and cells so small can't show whether they would separate. 1 more of this film's cells was dropped for beginning to crystallise. r²SCAN relaxed the cells to zero pressure, though a cube keeps a shear stress, mostly of 1 to 2 GPa, and aged them: it put a vacancy (neutral, and +2) or a proton at each O, or a hydride beside each metal atom, relaxed, undid that and relaxed again, and kept forms that were over 0.04 eV lower with no O–O or metal–metal bond. A wider search can still find lower ones. A sputtered or ALD film isn't made so, and its structure may differ.", "definitions": "The gap is from the highest filled level to the lowest empty one. The former is a localised tail state, so it isn't a Tauc gap. An edge's zero is the electrostatic potential within 0.5 Å of the O nuclei, less the free atom's, as a mean. It depends on the PAW datasets, so only changes between films in one method mean anything. Those aren't band offsets, since the zero moves with O's neighbours, as a core level does. The mass is the mean of three at the conduction band's minimum, with no carriers. The ions' part is harmonic and at fixed strain, and one soft mode can raise it greatly, so a film's is its cells' median. A metal atom is bonded to each O within 2.65 Å for In and 2.55 Å for W. The number of atoms that a state is spread over is the inverse of the sum of their shares' squares. Bragg strength is the mean of the three largest |⟨exp(ik·r)⟩|², and crystal-like atoms are counted by Steinhardt's q₆, each for the more ordered of the cations and the anions. A cell that passed 0.35 or 25% was dropped.", "known_errors": "The following tests are of the same methods in amorphous In–Ga–Zn oxides, and not in this film. In one cell of InGaZnO₄, Γ alone gave gaps within 0.05 eV (1.1%) of this mesh's in r²SCAN, TASK, HSE06, PBE0, DD-RSH-CAM and G₀W₀, and finer meshes raised r²SCAN's ε∞ by 0.4%. G₀W₀'s gap there, at Γ, was 21% wider from HSE06 than from r²SCAN. Before any ageing, eight cells of InGaZnO₄ that were three times as large had mean gaps at Γ 11 ± 4% narrower in r²SCAN and 7 ± 2% in HSE06 than eight of 168 atoms (with standard errors). So the gap isn't converged in size, probably since a larger cell holds a deeper tail state. In r²SCAN those cells were 1.3 ± 0.8% denser, and their mean bonds 0.1 to 0.2% longer. For ten cells drawn at random across the films, r²SCAN in VASP (at 600 eV, with its own PAW datasets) gave gaps at Γ 1.2 to 2.7% narrower than our DFT code's, and pressures of 0.8 to 1.1 GPa, which our DFT code's stiffnesses turn into 0.8 to 1.2% more volume. With harder datasets, at 750 eV and Γ alone, one of them had −0.6 GPa.", "lab_check": "Measured amorphous oxides with Sn, Si or Mg were compared with the nearest of our films, or with a mean of two. Films with W, Al, Hf or any other added cation weren't checked, nor were any masses, edges or permittivities. Four densities, of In–Si and In–Sn oxides, were 7.2% off in r²SCAN (root mean square), and their changes by 60% of the measured ones, which misses our bars of 5 and 50%. In–Si's three were 5 to 9% too high and In–Sn's 4% too low, but they were measured in different ways. With no bar set, ours were 16 and 21% denser than an ALD Sn–Zn oxide and SnO₂ from solution. The peaks of nine In–O, Sn–O and Zn–O bond lengths were 0.8% off (root mean square), within our bar of 2%. Against six measured gaps of oxides with Sn or Mg, HSE06's were 17 to 45% too narrow (31% on average), which misses our bar of 15%, r²SCAN's 63% and TASK's 36%, while DD-RSH-CAM's were on average 18% too wide. HISS's and DD-PBE0's were 12 and 15% off, either way (root mean squares). No method gave the changes from film to film better than guessing none, though the papers' ways of reading a gap differ by about as much as their films do. A measured gap is an extrapolated onset, which leaves out the tail states that set these.", "network_in_r²SCAN": {"percent_of_atoms_by_their_number_of_bonds": {"In": {"4": 2, "5": 34, "6": 61, "7": 4}, "W": {"5": 17, "6": 79, "7": 4}, "O": {"2": 5, "3": 36, "4": 58, "5": 1}}, "bonds'_quartiles_Å": {"In–O": [2.115, 2.173, 2.244], "W–O": [1.827, 1.89, 2.052]}, "percent_of_linked_polyhedra_that_share": {"a corner": 67, "an edge": 32, "a face": 1}, "radius_of_a_cell's_widest_void_to_the_nuclei_Å": 2.5, "Bragg_strength": 0.22, "percent_of_crystal-like_atoms": 5, "mean_Bader_charges_e": {"In": 1.94, "W": 3.09, "O": -1.26}}, "edge_states_in_HSE06": {"highest_filled": {"atoms_that_it_is_spread_over": 6, "percent_on": {"In": 5, "W": 0, "O": 95}}, "lowest_empty": {"atoms_that_it_is_spread_over": 137, "percent_on": {"In": 46, "W": 1, "O": 53}}}, "warnings_on_these_values": ["permittivities: soft_polar_mode (in 6 of 6 cells)", "DD-PBE0's ε∞: coarse_field_mesh (in 6 of 6 cells)"], "values": {"gap, in eV": {"mean": {"r²SCAN": 1.24, "TASK": 2.12, "HSE06": 2.2, "HISS": 3.14, "DD-PBE0": 2.8, "DD-RSH-CAM": 3.52}, "standard_deviation_over_cells": {"r²SCAN": 0.07, "TASK": 0.08, "HSE06": 0.08, "HISS": 0.08, "DD-PBE0": 0.08, "DD-RSH-CAM": 0.08}}, "valence edge against a reference at the O atoms, in eV": {"mean": {"r²SCAN": -10.31, "TASK": -10.83, "HSE06": -11.03, "HISS": -12.07, "DD-PBE0": -11.37, "DD-RSH-CAM": -12.1}, "standard_deviation_over_cells": {"r²SCAN": 0.05, "TASK": 0.06, "HSE06": 0.06, "HISS": 0.07, "DD-PBE0": 0.06, "DD-RSH-CAM": 0.07}}, "conduction edge against a reference at the O atoms, in eV": {"mean": {"r²SCAN": -9.07, "TASK": -8.71, "HSE06": -8.83, "HISS": -8.93, "DD-PBE0": -8.57, "DD-RSH-CAM": -8.58}, "standard_deviation_over_cells": {"r²SCAN": 0.03, "TASK": 0.04, "HSE06": 0.03, "HISS": 0.03, "DD-PBE0": 0.03, "DD-RSH-CAM": 0.03}}, "electron's effective mass, in m₀": {"mean": {"r²SCAN": 0.228, "TASK": 0.277, "HSE06": 0.245}, "standard_deviation_over_cells": {"r²SCAN": 0.008, "TASK": 0.009, "HSE06": 0.007}}, "optical permittivity ε∞": {"mean": {"r²SCAN": 4.6, "DD-PBE0": 4.17}, "standard_deviation_over_cells": {"r²SCAN": 0.07, "DD-PBE0": 0.07}}, "ions' part of the static permittivity": {"median": {"r²SCAN": 14.1}, "standard_deviation_over_cells": {"r²SCAN": 0.8}}, "density, in g/cm³": {"mean": {"r²SCAN": 7.04}, "standard_deviation_over_cells": {"r²SCAN": 0.1}}, "mean In–O bond, in Å": {"mean": {"r²SCAN": 2.193}, "standard_deviation_over_cells": {"r²SCAN": 0.006}}, "mean W–O bond, in Å": {"mean": {"r²SCAN": 1.941}, "standard_deviation_over_cells": {"r²SCAN": 0.026}}, "mean number of bonds of In": {"mean": {"r²SCAN": 5.66}, "standard_deviation_over_cells": {"r²SCAN": 0.09}}, "mean number of bonds of W": {"mean": {"r²SCAN": 5.88}, "standard_deviation_over_cells": {"r²SCAN": 0.26}}, "mean number of bonds of O": {"mean": {"r²SCAN": 3.55}, "standard_deviation_over_cells": {"r²SCAN": 0.06}}}, "ageing_in_r²SCAN": {"trials": 2841, "distinct_lower_forms_found,_summed_over_their_rounds": 7, "lower_forms_taken": 3, "each_cell's_fall_in_energy_eV": [1.57, 0.0, 0.0, 0.08, 0.0, 0.22], "like_trials_afterwards_at_random_sites": 144, "falls_of_over_0.04_eV_in_those": []}, "note_on_the_runs": "A run of the ageing, or of its test, holds up to about 50 relaxations, of which only the longest gives the steps and atoms below. A figure in a warning there is one run's.", "run_times": ["anneals by molecular dynamics, and relaxations with a learned potential, and not DFT, 3 runs (156 atoms): 48 to 339 s each on one shared H100.", "r²SCAN relaxation of the atoms and the volume, in our DFT code, 9 runs (156 atoms): 39 to 99 s each on 16 vCPUs (AMD EPYC).", "rough r²SCAN relaxations that age the cell, in our DFT code, 948 runs (155 to 157 atoms): 153 to 1,615 s each on 8 vCPUs (AMD EPYC, Intel Xeon).", "r²SCAN relaxations of the ageing's lower forms, in our DFT code, 3 runs (156 atoms): 47 to 51 s each on 16 vCPUs (AMD EPYC).", "permittivities by perturbation theory, in r²SCAN and then DD-PBE0, in our DFT code, 6 runs (156 atoms): 73 to 91 s each on one H100.", "single points in r²SCAN, TASK, HSE06, HISS, DD-PBE0, DD-RSH-CAM, with the search for lower states, in our DFT code, 6 runs (156 atoms): 167 to 202 s each on one H100.", "effective masses by perturbation theory, in r²SCAN, TASK and HSE06, in our DFT code, 6 runs (156 atoms): 22 to 28 s each on one H100.", "r²SCAN relaxations that test the cell's ageing, in our DFT code, 6 runs (155 to 157 atoms): 2,296 to 3,013 s each on 16 vCPUs (Intel Xeon)."]}